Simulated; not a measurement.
{"formula": "Sr2Zr7O16", "space_group": "R-3", "property": "point defect", "of": {"defect": "Zr on Sr's site"}, "method": {"name": "HSE06 supercell at one k-point, with the atoms held where r²SCAN left them after a search in PBEsol, and corrected for its size", "program": "VASP 6.6.1, with our DFT code for the band gap and the permittivities, and pydefect 0.10.1 for the correction"}, "notes": ["Charges from +2 to −4 were calculated, in a supercell of 75 atoms whose images lie 9.7 Å apart. There, at one mean-value k-point, away from Γ, VASP relaxed 27 defect structures with PBEsol, and then, with r²SCAN, the best at each charge that the defect held. A relaxation stops, often at its first step in the second functional, once it is predicted to gain under 4 meV more in the first or 8 meV in the second, and that gain is counted. One that runs out of steps may have up to 50 meV left. The size correction (after Kumagai and Oba) uses a static permittivity of 20 to 22 by axis.", "Where Zr has a partly filled d or f shell, its levels are less sure, since its structures and spins come from semilocal functionals, and a hybrid too can misplace such a shell.", "Each charge's spin was chosen at a k-point that splits degenerate levels, and in PBEsol unless another came close there, so a higher one may be the true one. Only the nearest neighbours are listed, so longer bonds may be left out.", "The remaining notes are on the crystal's structure and ground state.", "The gap in r²SCAN is typically 20 to 30% too narrow, by our tests."], "caution": "Some of these results are doubtful; see the notes after them.", "values": {"host_band_gap_eV": 5.67, "stable_charges": null, "transition_levels": [{"charges": "+2/0", "above_valence_band_eV": 4.36, "below_conduction_band_eV": 1.3}, {"charges": "0/-2", "above_valence_band_eV": null, "below_conduction_band_eV": null}, {"charges": "-2/-4", "above_valence_band_eV": null, "below_conduction_band_eV": null}]}, "structure": {"cell": {"a": 6.417, "c": 26.833}, "sites": [["Sr", "6c", 0, 0, 0.3335], ["Zr", "3a", 0, 0, 0], ["Zr", "18f", 0.0015, 0.3715, 0.885], ["O", "6c", 0, 0, 0.2367], ["O", "6c", 0, 0, 0.4283], ["O", "18f", 0.0057, 0.2802, 0.9577], ["O", "18f", 0.0135, 0.2898, 0.1367]], "relaxed_in": "r²SCAN", "starting_structure": "a calculated one from the Materials Project"}, "ground_state": {"method": "r²SCAN", "program": "our DFT code", "energy_above_hull_meV_per_atom": 0, "magnetic_order": "none"}, "notes_on_the_results": {"notes": ["VASP then ran HSE06 on eight of the defect's structures and on the perfect cell, with the atoms held. Those are the states that were stable in r²SCAN or might become so, with any other spin that lay lowest in PBEsol but that neither of the two could hold, and the hybrid hasn't tested any other charge. The valence-band top is the perfect cell's highest level, moved by r²SCAN's step from its k-point to the true top, and the gap of 5.7 eV is HSE06's by our DFT code.", "The study in r²SCAN has these doubts. At a charge of −2, but for the move of the conduction-band bottom to HSE06's, electrons are bound hardly more deeply than in the perfect crystal, if at all, and may lie on the host. So that charge isn't counted. At a charge of −4, but for the move of the conduction-band bottom to HSE06's, electrons are bound hardly more deeply than in the perfect crystal, if at all, and may lie on the host. So that charge isn't counted. Whether a charge more negative than 0 is stable isn't known, since that turns on an energy that this method can't give. The hybrid ran only on its structures, so a level beside a charge of −2 and −4 isn't settled here either.", "As the Fermi level rises through the gap, the defect's charge seems to go from +2 to 0, then −2, then −4. (+2/0) lies 4.36 eV above the valence-band top and 1.30 eV below the conduction-band bottom. It takes more than one electron at once (negative U), and there the charge +1 lies 0.17 eV higher. (0/−2) isn't settled, and came out 4.75 eV above the valence-band top and 0.91 eV below the conduction-band bottom. It takes more than one electron at once (negative U), and there the charge −1 lies 0.21 eV higher. (−2/−4) isn't settled, and came out 5.03 eV above the valence-band top and 0.63 eV below the conduction-band bottom. It takes more than one electron at once (negative U), and there the charge −3 lies 0.21 eV higher.", "Counting from the valence-band top, the study from r²SCAN's energies, in the same gap, has (+2/0) at 4.29 eV; (0/−2) at 4.67 eV; (−2/−4) at 4.95 eV. Not all of that study's levels are settled.", "At a charge of +2, it has 7 O at 2.18 to 2.28 Å, where Sr had 8 O at 2.54 to 2.62 Å (of which 1 O is now 3.10 Å away). At a charge of 0, it has 7 O at 2.12 to 2.47 Å, where Sr had 8 O at 2.54 to 2.62 Å (of which 1 O is now 2.84 Å away). At a charge of −2, it has 8 O at 2.10 to 2.76 Å, where Sr had 8 O at 2.54 to 2.62 Å. At a charge of −4, it has 8 O at 2.05 to 2.79 Å, where Sr had 8 O at 2.54 to 2.62 Å.", "HSE06 often makes so wide a gap too narrow, by a few tenths of an eV or, in the widest, by over 2 eV, so levels may lie further from one edge or both than is given, and one just inside the true gap may be missed."], "on_the_method": {"known_error": "This sort of defect wasn't checked systematically, but donors' levels deeper than 0.1 eV were 0.3 eV from measured ones on average, and anion vacancies' 0.5 eV."}}, "run_times": {"this_property": ["Our DFT code, r²SCAN single point (25 atoms, 32 k-points): 5 s on 4 vCPUs (AMD EPYC 9R45).", "Our DFT code, HSE06 single point with band energies (25 atoms, 25 k-points, bands at 3 k-points): 96 s on 16 vCPUs (AMD EPYC).", "Our DFT code, r²SCAN single point with band energies (25 atoms, 81 k-points, bands at 4 k-points): 15 s on 4 vCPUs (Intel Xeon 6975P-C).", "Our DFT code, r²SCAN DFPT Γ-point phonons, permittivity and Born charges with their ground state (25 atoms, 32 k-points, further k-points of its own for the field's response): 51 s on 16 vCPUs (AMD EPYC).", "pydefect, finite-size charge corrections, 43 runs: 2 to 5 s each on 4 vCPUs, summing to 1.7 min.", "Its runs, timed or not, include those on the perfect crystal, and the semilocal search for the defect's structures."]}}